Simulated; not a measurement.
{"pair": "Be–Sb", "atomic_numbers": [4, 51], "series": ["Short-range repulsion between Be and another atom", "Short-range repulsion between Sb and another atom"], "about": "The energy of two neutral atoms as they're pushed together, over that of the separate atoms in the same method. It sets how an ion scatters and slows in plasma etching, sputtering and implantation. Each value is that of the lowest electronic state found with the nuclei at rest. A real collision can be too fast to stay in that state, and can eject electrons, and in a solid the neighbours change the last few eV.", "method": "All-electron calculations in PySCF, spin-unrestricted, with scalar relativity (spin-free X2C), Gaussian nuclei, density fitting and no spin–orbit coupling. The basis is Dyall's uncontracted all-electron triple-zeta one, to which we added even-tempered diffuse functions, and d and f functions in its gaps. It has no counterpoise correction. Of the functionals, r²SCAN is the main one, and only ωB97M-V has a term for dispersion.", "search": "At each distance r²SCAN searched the spins and the numbers of filled σ, π, δ and φ orbitals, in the like double-zeta basis, with real orbitals and the symmetry C2v. It moved one electron at a time, tried the neighbouring distances' configurations and orbitals, and tried opposite spins on the two atoms. The other methods ranked up to twelve of its configurations within 2 eV of its lowest, in that basis. Its own lowest few and each of theirs were then run in the triple-zeta basis, where each method gives its lowest. They all start from r²SCAN's orbitals, so they can miss a state that it puts higher or lacks, as where Hartree–Fock would part the two spins further, or slide into another of the same symmetry. No solution's stability was tested, so one may be a saddle point, and too high. For each free atom, up to eight within 2 eV were run in every method. A d-block atom was also run from every high-spin filling of its s and d orbitals, and of their hybrids. Under about 100 eV, Hartree–Fock then made a like search of its own for the pair, and gives the lower of its two results. MP2 and CCSD(T) weren't run on that search's states.", "correlated_methods": "CCSD(T) is unrestricted MP2 in the triple-zeta basis, plus the difference between CCSD(T) and MP2 in the double-zeta one, without its highest empty orbitals. For the pair it's the lowest over the configurations that are lowest in r²SCAN, ωB97M-V or MP2. A run with an amplitude over 0.6 has broken down, and isn't counted, for the pair or for an atom. CCSD(T) also needs the same Hartree–Fock determinant in both bases. So under 100 eV it isn't given where a jump in the difference between their MP2 correlation energies suggests otherwise, as at about 0.2% of points. MP2 and CCSD(T) correlate the outer 27 of the 55 electrons, and are given only at distances where a gap still lies between those and the rest. In MP2 tests of four heavy pairs that freeze shallow shells, that raised the repulsion by up to 4% at 20 to 110 eV, and by up to 16% at a few eV.", "formulas": "ZBL, Kr–C and Molière aren't calculations of this pair. They're the general screened Coulomb formulas that simulators of sputtering and implantation use, with the last two on Firsov's screening length, as in SDTrimSP's manual (Mutzke et al., report IPP 2019-02).", "numerical_checks": "A sample of 89 pairs was searched again, about twice as widely. Atoms with open d shells are the hardest to search, and there is one such atom in 39 of those pairs, and two in 14. Of the sample's 1845 distances, the second search was over 0.05 eV lower at 5 (at worst by 0.08 eV, for Mg–La at 2.2 Å, or 4% of its energy of 2.11 eV), and the first at 4 (at worst by 0.12 eV, for Br–Zr at 2 Å, or 7.1% of its energy of -1.67 eV). At 24 test geometries of 12 pairs, a much finer grid, exact integrals on the same density, and dropping fewer nearly dependent functions each moved r²SCAN's repulsion by at most 0.004 eV, and at most 0.7%.", "lab_check": "This sort of pair hasn't been checked against measurements, which we have only for pairs of noble gases. Pairs of noble gases missed our check against 26 curves of 14 pairs, which were fitted to the scattering of fast beams between 1954 and 1974, and mostly come from one review (Leonas, Sov. Phys. Usp. 15, 266 (1973)). At the middles of those curves, from 0.4 to 78 eV, r²SCAN's closest approach is off by a mean 5.4% (the mark was 5%, the signed mean is +3.7% and the worst 13%), CCSD(T)'s by 5.4% and the ZBL formula's by 9.7%. In its changes between pairs, of a mean 0.61 Å, r²SCAN is off by 21% (the mark was a third), with the right sign in 219 of the 222 over 0.1 Å.", "free_atoms_in_r²SCAN": {"Be": {"spin": 0, "highest_filled_level_eV": -5.75}, "Sb": {"spin": 3, "highest_filled_level_eV": -5.83}}, "energies_eV": [{"distance_Å": 0.125, "r²SCAN": 9322.1, "LDA": 9316.3, "PBE0": 9320.3, "ωB97M-V": 9322.0, "Hartree–Fock": 9324.5, "MP2": 9320.6, "CCSD(T)": 9321.3, "ZBL": 9610.2, "Kr–C": 9383.3, "Molière": 8986.6}, {"distance_Å": 0.15, "r²SCAN": 6803.6, "LDA": 6797.6, "PBE0": 6802.5, "ωB97M-V": 6804.0, "Hartree–Fock": 6809.1, "MP2": 6804.2, "CCSD(T)": 6804.7, "ZBL": 6970.4, "Kr–C": 6787.4, "Molière": 6512.3}, {"distance_Å": 0.2, "r²SCAN": 4031.7, "LDA": 4025.2, "PBE0": 4031.2, "ωB97M-V": 4032.5, "Hartree–Fock": 4039.5, "MP2": 4034.2, "CCSD(T)": 4034.9, "ZBL": 4029.5, "Kr–C": 3927.1, "Molière": 3797.0}, {"distance_Å": 0.25, "r²SCAN": 2553.7, "LDA": 2548.2, "PBE0": 2553.3, "ωB97M-V": 2554.2, "Hartree–Fock": 2559.8, "MP2": 2555.4, "CCSD(T)": 2555.9, "ZBL": 2528.5, "Kr–C": 2478.2, "Molière": 2435.6}, {"distance_Å": 0.3, "r²SCAN": 1685.7, "LDA": 1681.0, "PBE0": 1685.3, "ωB97M-V": 1686.0, "Hartree–Fock": 1690.5, "MP2": 1686.4, "CCSD(T)": 1686.9, "ZBL": 1676.3, "Kr–C": 1654.2, "Molière": 1666.9}, {"distance_Å": 0.35, "r²SCAN": 1160.4, "LDA": 1156.1, "PBE0": 1160.1, "ωB97M-V": 1160.7, "Hartree–Fock": 1164.6, "MP2": 1160.6, "CCSD(T)": 1161.1, "ZBL": 1157.2, "Kr–C": 1148.6, "Molière": 1194.3}, {"distance_Å": 0.4, "r²SCAN": 832.6, "LDA": 828.4, "PBE0": 832.3, "ωB97M-V": 833.0, "Hartree–Fock": 836.5, "MP2": 832.7, "CCSD(T)": 833.1, "ZBL": 824.6, "Kr–C": 821.7, "Molière": 884.6}, {"distance_Å": 0.45, "r²SCAN": 619.2, "LDA": 615.1, "PBE0": 619.0, "ωB97M-V": 619.7, "Hartree–Fock": 623.2, "MP2": 619.4, "CCSD(T)": 619.8, "ZBL": 602.8, "Kr–C": 601.9, "Molière": 671.5}, {"distance_Å": 0.5, "r²SCAN": 472.1, "LDA": 467.9, "PBE0": 471.9, "ωB97M-V": 472.7, "Hartree–Fock": 476.4, "MP2": 472.5, "CCSD(T)": 472.9, "ZBL": 450.0, "Kr–C": 449.5, "Molière": 519.1}, {"distance_Å": 0.6, "r²SCAN": 280.1, "LDA": 276.7, "PBE0": 280.0, "ωB97M-V": 280.6, "Hartree–Fock": 284.4, "MP2": 280.7, "CCSD(T)": 281.1, "ZBL": 263.8, "Kr–C": 262.8, "Molière": 322.7}, {"distance_Å": 0.7, "r²SCAN": 168.5, "LDA": 165.7, "PBE0": 168.5, "ωB97M-V": 168.9, "Hartree–Fock": 171.9, "MP2": 168.6, "CCSD(T)": 169.1, "ZBL": 162.8, "Kr–C": 161.4, "Molière": 207.9}, {"distance_Å": 0.8, "r²SCAN": 104.1, "LDA": 101.8, "PBE0": 104.1, "ωB97M-V": 104.4, "Hartree–Fock": 107.0, "MP2": 104.1, "CCSD(T)": 104.6, "ZBL": 104.4, "Kr–C": 103.0, "Molière": 137.1}, {"distance_Å": 0.9, "r²SCAN": 66.67, "LDA": 64.71, "PBE0": 66.73, "ωB97M-V": 66.96, "Hartree–Fock": 69.21, "MP2": 66.69, "CCSD(T)": 67.09, "ZBL": 68.92, "Kr–C": 67.71, "Molière": 92.03}, {"distance_Å": 1.0, "r²SCAN": 44.11, "LDA": 42.4, "PBE0": 44.21, "ωB97M-V": 44.39, "Hartree–Fock": 46.51, "MP2": 44.19, "CCSD(T)": 44.57, "ZBL": 46.61, "Kr–C": 45.56, "Molière": 62.57}, {"distance_Å": 1.1, "r²SCAN": 29.91, "LDA": 28.38, "PBE0": 30.01, "ωB97M-V": 30.18, "Hartree–Fock": 32.21, "MP2": 30.05, "CCSD(T)": 30.39, "ZBL": 32.14, "Kr–C": 31.23, "Molière": 42.99}, {"distance_Å": 1.2, "r²SCAN": 20.51, "LDA": 19.11, "PBE0": 20.61, "ωB97M-V": 20.77, "Hartree–Fock": 22.74, "MP2": 20.7, "CCSD(T)": 21.01, "ZBL": 22.54, "Kr–C": 21.72, "Molière": 29.78}, {"distance_Å": 1.3, "r²SCAN": 14.04, "LDA": 12.75, "PBE0": 14.13, "ωB97M-V": 14.27, "Hartree–Fock": 16.18, "MP2": 14.27, "CCSD(T)": 14.55, "ZBL": 16.05, "Kr–C": 15.28, "Molière": 20.78}, {"distance_Å": 1.4, "r²SCAN": 9.492, "LDA": 8.295, "PBE0": 9.566, "ωB97M-V": 9.701, "Hartree–Fock": 11.54, "MP2": 9.737, "CCSD(T)": 10.01, "ZBL": 11.58, "Kr–C": 10.85, "Molière": 14.58}, {"distance_Å": 1.5, "r²SCAN": 6.018, "LDA": 4.97, "PBE0": 6.098, "ωB97M-V": 6.303, "Hartree–Fock": 8.029, "MP2": 6.282, "CCSD(T)": 6.478, "ZBL": 8.462, "Kr–C": 7.762, "Molière": 10.29}, {"distance_Å": 1.6, "r²SCAN": 3.447, "LDA": 2.48, "PBE0": 3.53, "ωB97M-V": 3.736, "Hartree–Fock": 5.376, "MP2": 3.744, "CCSD(T)": 3.924, "ZBL": 6.255, "Kr–C": 5.588, "Molière": 7.288}, {"distance_Å": 1.8, "r²SCAN": 0.465, "LDA": -0.364, "PBE0": 0.568, "ωB97M-V": 0.788, "Hartree–Fock": 2.183, "MP2": 0.811, "CCSD(T)": 0.964, "ZBL": 3.526, "Kr–C": 2.94, "Molière": 3.701}, {"distance_Å": 2.0, "r²SCAN": -0.728, "LDA": -1.466, "PBE0": -0.607, "ωB97M-V": -0.367, "Hartree–Fock": 0.338, "MP2": -0.154, "CCSD(T)": -0.155, "ZBL": 2.063, "Kr–C": 1.57, "Molière": 1.903}, {"distance_Å": 2.2, "r²SCAN": -1.162, "LDA": -1.668, "PBE0": -1.034, "ωB97M-V": -0.677, "Hartree–Fock": -0.418, "MP2": -0.693, "CCSD(T)": -0.528, "ZBL": 1.245, "Kr–C": 0.848, "Molière": 0.988}], "closest_approach": {"about": "The turning point of a head-on collision with that energy in the centre-of-mass frame, by interpolating each method's energies.", "values": [{"energy_eV": 1, "distance_Å": {"r²SCAN": 1.748, "LDA": 1.682, "PBE0": 1.756, "ωB97M-V": 1.777, "Hartree–Fock": 1.909, "MP2": 1.777, "CCSD(T)": 1.796, "ZBL": 2.29, "Kr–C": 2.146, "Molière": 2.196}, "formulas'_errors_in_%_of_r²SCAN's_distance": {"ZBL": 31.1, "Kr–C": 22.8, "Molière": 25.7}, "of_the_methods_but_Hartree–Fock": {"spread_in_%_of_r²SCAN's_distance": 6.5, "against_ZBL": "all stop the atoms closer together"}}, {"energy_eV": 3, "distance_Å": {"r²SCAN": 1.622, "LDA": 1.576, "PBE0": 1.626, "ωB97M-V": 1.636, "Hartree–Fock": 1.737, "MP2": 1.636, "CCSD(T)": 1.646, "ZBL": 1.859, "Kr–C": 1.794, "Molière": 1.863}, "formulas'_errors_in_%_of_r²SCAN's_distance": {"ZBL": 14.6, "Kr–C": 10.6, "Molière": 14.9}, "of_the_methods_but_Hartree–Fock": {"spread_in_%_of_r²SCAN's_distance": 4.3, "against_ZBL": "all stop the atoms closer together"}}, {"energy_eV": 10, "distance_Å": {"r²SCAN": 1.387, "LDA": 1.358, "PBE0": 1.389, "ωB97M-V": 1.392, "Hartree–Fock": 1.44, "MP2": 1.393, "CCSD(T)": 1.4, "ZBL": 1.446, "Kr–C": 1.424, "Molière": 1.508}, "formulas'_errors_in_%_of_r²SCAN's_distance": {"ZBL": 4.2, "Kr–C": 2.6, "Molière": 8.7}, "of_the_methods_but_Hartree–Fock": {"spread_in_%_of_r²SCAN's_distance": 3.0, "against_ZBL": "all stop the atoms closer together"}}, {"energy_eV": 30, "distance_Å": {"r²SCAN": 1.099, "LDA": 1.086, "PBE0": 1.1, "ωB97M-V": 1.102, "Hartree–Fock": 1.12, "MP2": 1.1, "CCSD(T)": 1.103, "ZBL": 1.119, "Kr–C": 1.111, "Molière": 1.198}, "formulas'_errors_in_%_of_r²SCAN's_distance": {"ZBL": 1.8, "Kr–C": 1.1, "Molière": 9.0}, "of_the_methods_but_Hartree–Fock": {"spread_in_%_of_r²SCAN's_distance": 1.6, "against_ZBL": "all stop the atoms closer together"}}, {"energy_eV": 100, "distance_Å": {"r²SCAN": 0.809, "LDA": 0.804, "PBE0": 0.809, "ωB97M-V": 0.809, "Hartree–Fock": 0.815, "MP2": 0.809, "CCSD(T)": 0.81, "ZBL": 0.81, "Kr–C": 0.807, "Molière": 0.879}, "formulas'_errors_in_%_of_r²SCAN's_distance": {"ZBL": 0.1, "Kr–C": -0.2, "Molière": 8.7}, "of_the_methods_but_Hartree–Fock": {"spread_in_%_of_r²SCAN's_distance": 0.7, "against_ZBL": "all stop the atoms closer together"}}, {"energy_eV": 300, "distance_Å": {"r²SCAN": 0.587, "LDA": 0.584, "PBE0": 0.587, "ωB97M-V": 0.587, "Hartree–Fock": 0.589, "MP2": 0.587, "CCSD(T)": 0.587, "ZBL": 0.575, "Kr–C": 0.574, "Molière": 0.616}, "formulas'_errors_in_%_of_r²SCAN's_distance": {"ZBL": -2.0, "Kr–C": -2.1, "Molière": 5.0}, "of_the_methods_but_Hartree–Fock": {"spread_in_%_of_r²SCAN's_distance": 0.5, "against_ZBL": "all stop the atoms farther apart"}}, {"energy_eV": 1000, "distance_Å": {"r²SCAN": 0.3717, "LDA": 0.3711, "PBE0": 0.3717, "ωB97M-V": 0.3718, "Hartree–Fock": 0.3723, "MP2": 0.3717, "CCSD(T)": 0.3718, "ZBL": 0.371, "Kr–C": 0.3702, "Molière": 0.379}, "formulas'_errors_in_%_of_r²SCAN's_distance": {"ZBL": -0.2, "Kr–C": -0.4, "Molière": 2.0}, "of_the_methods_but_Hartree–Fock": {"spread_in_%_of_r²SCAN's_distance": 0.2, "against_ZBL": "all stop the atoms farther apart"}}, {"energy_eV": 3000, "distance_Å": {"r²SCAN": 0.2317, "LDA": 0.2315, "PBE0": 0.2317, "ωB97M-V": 0.2317, "Hartree–Fock": 0.232, "MP2": 0.2318, "CCSD(T)": 0.2318, "ZBL": 0.2308, "Kr–C": 0.2284, "Molière": 0.2254}, "formulas'_errors_in_%_of_r²SCAN's_distance": {"ZBL": -0.4, "Kr–C": -1.5, "Molière": -2.7}, "of_the_methods_but_Hartree–Fock": {"spread_in_%_of_r²SCAN's_distance": 0.1, "against_ZBL": "all stop the atoms farther apart"}}]}, "momentum_transfer_cross_section": {"about": "The classical scattering integral of 1 − cos θ over the impact area, at that energy in the centre-of-mass frame, by our own quadrature. A calculated curve counts only where it's positive, so the pair's attraction is left out. The nuclear stopping is the energy that the moving atom loses to one at rest, integrated over the impact area, and so is that area times half its loss in a head-on collision. It's for the elements' mean masses, and leaves out electronic stopping.", "values": [{"energy_eV": 100, "area_Å²": {"r²SCAN": 2.52, "LDA": 2.49, "PBE0": 2.52, "ωB97M-V": 2.53, "Hartree–Fock": 2.57, "MP2": 2.52, "CCSD(T)": 2.53, "ZBL": 2.54, "Kr–C": 2.52, "Molière": 2.98}, "formulas'_errors_in_%_of_r²SCAN's_area": {"ZBL": 0.7, "Kr–C": -0.1, "Molière": 18.2}, "nuclear_stopping": {"Be on Sb": {"energy_in_the_laboratory_eV": 107, "eV_Å²": {"r²SCAN": 34.8, "ZBL": 35.0}}, "Sb on Be": {"energy_in_the_laboratory_eV": 1451, "eV_Å²": {"r²SCAN": 470.0, "ZBL": 473.0}}}}, {"energy_eV": 300, "area_Å²": {"r²SCAN": 1.37, "LDA": 1.36, "PBE0": 1.37, "ωB97M-V": 1.37, "Hartree–Fock": 1.38, "MP2": 1.37, "CCSD(T)": 1.37, "ZBL": 1.33, "Kr–C": 1.33, "Molière": 1.56}, "formulas'_errors_in_%_of_r²SCAN's_area": {"ZBL": -2.7, "Kr–C": -3.1, "Molière": 14.0}, "nuclear_stopping": {"Be on Sb": {"energy_in_the_laboratory_eV": 322, "eV_Å²": {"r²SCAN": 56.7, "ZBL": 55.2}}, "Sb on Be": {"energy_in_the_laboratory_eV": 4353, "eV_Å²": {"r²SCAN": 767.0, "ZBL": 746.0}}}}, {"energy_eV": 1000, "area_Å²": {"r²SCAN": 0.603, "LDA": 0.6, "PBE0": 0.603, "ωB97M-V": 0.604, "Hartree–Fock": 0.606, "MP2": 0.604, "CCSD(T)": 0.604, "ZBL": 0.589, "Kr–C": 0.588, "Molière": 0.646}, "formulas'_errors_in_%_of_r²SCAN's_area": {"ZBL": -2.4, "Kr–C": -2.6, "Molière": 7.1}, "nuclear_stopping": {"Be on Sb": {"energy_in_the_laboratory_eV": 1074, "eV_Å²": {"r²SCAN": 83.2, "ZBL": 81.1}}, "Sb on Be": {"energy_in_the_laboratory_eV": 14511, "eV_Å²": {"r²SCAN": 1120.0, "ZBL": 1100.0}}}}, {"energy_eV": 3000, "area_Å²": {"r²SCAN": 0.248, "LDA": 0.248, "PBE0": 0.248, "ωB97M-V": 0.248, "Hartree–Fock": 0.249, "MP2": 0.248, "CCSD(T)": 0.248, "ZBL": 0.246, "Kr–C": 0.243, "Molière": 0.246}, "formulas'_errors_in_%_of_r²SCAN's_area": {"ZBL": -0.9, "Kr–C": -2.1, "Molière": -0.8}, "nuclear_stopping": {"Be on Sb": {"energy_in_the_laboratory_eV": 3222, "eV_Å²": {"r²SCAN": 103.0, "ZBL": 102.0}}, "Sb on Be": {"energy_in_the_laboratory_eV": 43532, "eV_Å²": {"r²SCAN": 1390.0, "ZBL": 1370.0}}}}]}, "electronic_states": {"about": "In r²SCAN. The screening is the energy as a share of the bare nuclei's repulsion. The spin is the excess of electrons with one spin over those with the other, or 2S. Where S² is well over S(S + 1), the determinant mixes several spin states, and its spin needn't be the true ground state's. Other methods' spins are given where their lowest configuration's differs. A dipole is positive if the second atom's end is. The next configuration's energy is over the lowest's, and is given only where one that was run lies within 1 eV. It has to differ in its numbers of σ, π, δ or φ electrons, or of doubly filled orbitals.", "values": [{"distance_Å": 0.125, "screening": 0.397, "electrons": "23 σ, 24 π, 8 δ", "spin": 1, "S²": 0.75, "highest_filled_level_eV": -2.15, "dipole_D": 2.79, "starts_tried": 7}, {"distance_Å": 0.15, "screening": 0.347, "electrons": "23 σ, 24 π, 8 δ", "spin": 1, "S²": 0.75, "highest_filled_level_eV": -1.21, "dipole_D": -0.55, "starts_tried": 8}, {"distance_Å": 0.2, "screening": 0.274, "electrons": "23 σ, 24 π, 8 δ", "spin": 1, "S²": 0.75, "highest_filled_level_eV": -7.31, "dipole_D": 0.04, "starts_tried": 6}, {"distance_Å": 0.25, "screening": 0.217, "electrons": "23 σ, 24 π, 8 δ", "spin": 1, "S²": 0.75, "highest_filled_level_eV": -7.21, "dipole_D": 0.13, "starts_tried": 6}, {"distance_Å": 0.3, "screening": 0.172, "electrons": "23 σ, 24 π, 8 δ", "spin": 1, "S²": 0.75, "highest_filled_level_eV": -6.74, "dipole_D": -0.03, "starts_tried": 6}, {"distance_Å": 0.35, "screening": 0.138, "electrons": "23 σ, 24 π, 8 δ", "spin": 1, "S²": 0.75, "highest_filled_level_eV": -6.11, "dipole_D": -0.38, "starts_tried": 6}, {"distance_Å": 0.4, "screening": 0.113, "electrons": "23 σ, 24 π, 8 δ", "spin": 1, "S²": 0.75, "highest_filled_level_eV": -5.86, "dipole_D": -0.81, "starts_tried": 5}, {"distance_Å": 0.45, "screening": 0.0949, "electrons": "23 σ, 24 π, 8 δ", "spin": 1, "S²": 0.75, "highest_filled_level_eV": -6.5, "dipole_D": -1.01, "starts_tried": 6}, {"distance_Å": 0.5, "screening": 0.0803, "electrons": "23 σ, 24 π, 8 δ", "spin": 1, "S²": 0.75, "highest_filled_level_eV": -7.22, "dipole_D": -0.97, "starts_tried": 6}, {"distance_Å": 0.6, "screening": 0.0572, "electrons": "24 σ, 23 π, 8 δ", "spin": 1, "S²": 0.76, "highest_filled_level_eV": -6.56, "dipole_D": 0.07, "next_configuration_eV": 0.39, "starts_tried": 6}, {"distance_Å": 0.7, "screening": 0.0402, "electrons": "23 σ, 24 π, 8 δ", "spin": 1, "S²": 0.76, "highest_filled_level_eV": -6.84, "dipole_D": 0.25, "next_configuration_eV": 0.14, "starts_tried": 6}, {"distance_Å": 0.8, "screening": 0.0284, "electrons": "23 σ, 24 π, 8 δ", "spin": 1, "S²": 0.76, "highest_filled_level_eV": -6.88, "dipole_D": 0.52, "next_configuration_eV": 0.74, "starts_tried": 6}, {"distance_Å": 0.9, "screening": 0.0204, "electrons": "23 σ, 24 π, 8 δ", "spin": 1, "S²": 0.76, "highest_filled_level_eV": -6.87, "dipole_D": 0.68, "starts_tried": 6}, {"distance_Å": 1.0, "screening": 0.015, "electrons": "23 σ, 24 π, 8 δ", "spin": 1, "S²": 0.76, "highest_filled_level_eV": -6.73, "dipole_D": 0.69, "starts_tried": 6}, {"distance_Å": 1.1, "screening": 0.0112, "electrons": "23 σ, 24 π, 8 δ", "spin": 1, "S²": 0.77, "highest_filled_level_eV": -6.59, "dipole_D": 0.49, "starts_tried": 6}, {"distance_Å": 1.2, "screening": 0.00838, "electrons": "23 σ, 24 π, 8 δ", "spin": 1, "S²": 0.77, "highest_filled_level_eV": -6.33, "dipole_D": 0.06, "next_configuration_eV": 0.93, "starts_tried": 6}, {"distance_Å": 1.3, "screening": 0.00621, "electrons": "23 σ, 24 π, 8 δ", "spin": 1, "S²": 0.77, "highest_filled_level_eV": -6.03, "dipole_D": -0.52, "next_configuration_eV": 0.55, "starts_tried": 8}, {"distance_Å": 1.4, "screening": 0.00452, "electrons": "23 σ, 24 π, 8 δ", "spin": 1, "S²": 0.77, "highest_filled_level_eV": -5.75, "dipole_D": -1.07, "next_configuration_eV": 0.13, "starts_tried": 11}, {"distance_Å": 1.5, "screening": 0.00307, "electrons": "24 σ, 23 π, 8 δ", "spin": 1, "S²": 0.76, "highest_filled_level_eV": -5.77, "dipole_D": -1.73, "next_configuration_eV": 0.29, "starts_tried": 12}, {"distance_Å": 1.6, "screening": 0.00188, "electrons": "24 σ, 23 π, 8 δ", "spin": 1, "S²": 0.76, "highest_filled_level_eV": -5.51, "dipole_D": -2.13, "next_configuration_eV": 0.68, "starts_tried": 12}, {"distance_Å": 1.8, "screening": 0.000285, "electrons": "24 σ, 23 π, 8 δ", "spin": 1, "S²": 0.76, "highest_filled_level_eV": -5.1, "dipole_D": -2.58, "spin_in_other_methods": {"Hartree–Fock": 3}, "next_configuration_eV": 0.81, "starts_tried": 13}, {"distance_Å": 2.0, "screening": -0.000495, "electrons": "24 σ, 23 π, 8 δ", "spin": 1, "S²": 0.77, "highest_filled_level_eV": -4.81, "dipole_D": -2.73, "spin_in_other_methods": {"Hartree–Fock": 3}, "next_configuration_eV": 0.26, "starts_tried": 14}, {"distance_Å": 2.2, "screening": -0.00087, "electrons": "25 σ, 22 π, 8 δ", "spin": 3, "S²": 3.76, "highest_filled_level_eV": -4.53, "dipole_D": 0.46, "spin_in_other_methods": {"LDA": 1}, "next_configuration_eV": 0.17, "starts_tried": 13}]}, "convergence_with_the_basis": [{"distance_Å": 0.25, "r²SCAN_eV": {"double_zeta": 2559.2, "triple_zeta": 2553.7, "quadruple_zeta": 2553.0}, "triple_over_quadruple_in_%": 0.0}, {"distance_Å": 0.6, "r²SCAN_eV": {"double_zeta": 282.5, "triple_zeta": 280.1, "quadruple_zeta": 279.8}, "triple_over_quadruple_in_%": 0.1}, {"distance_Å": 1.1, "r²SCAN_eV": {"double_zeta": 30.33, "triple_zeta": 29.91, "quadruple_zeta": 29.83}, "triple_over_quadruple_in_%": 0.3}, {"distance_Å": 1.6, "r²SCAN_eV": {"double_zeta": 3.538, "triple_zeta": 3.447, "quadruple_zeta": 3.425}, "triple_over_quadruple_in_%": 0.6}], "against_VASP": {"about": "How close VASP's PAW files can come. These are other runs than those above: r²SCAN without spin and with Fermi smearing of 0.3 eV, for the pair and its atoms, so that both codes treat spin and occupations alike. The values are free energies. VASP had its PBE-made files, a cubic box of 11 Å and the stated cutoff. Its error is against PySCF with all electrons, and includes those of its frozen cores, its overlapping spheres, its cutoff and its box, and that of PySCF's basis. The box's reached 3.5% in tests with Cs, at 3 eV. VASP's error is given as a percentage only where the all-electron repulsion is over 3 eV. A null is a run that didn't converge or finish, as VASP's may not where its spheres overlap far.", "values": [{"distance_Å": 0.7, "all_electrons_eV": 167.5, "VASP_eV": {"Be and Sb at 400 eV": 84.1, "Be_sv and Sb at 400 eV": 58.64, "Be_sv_GW and Sb_sv_GW at 900 eV": 180.3}, "error_in_%": {"Be and Sb at 400 eV": -49.8, "Be_sv and Sb at 400 eV": -65.0, "Be_sv_GW and Sb_sv_GW at 900 eV": 7.6}}, {"distance_Å": 0.8, "all_electrons_eV": 103.3, "VASP_eV": {"Be and Sb at 400 eV": 63.18, "Be_sv and Sb at 400 eV": 41.52, "Be_sv_GW and Sb_sv_GW at 900 eV": 110.7}, "error_in_%": {"Be and Sb at 400 eV": -38.9, "Be_sv and Sb at 400 eV": -59.8, "Be_sv_GW and Sb_sv_GW at 900 eV": 7.1}}, {"distance_Å": 0.9, "all_electrons_eV": 65.94, "VASP_eV": {"Be and Sb at 400 eV": 47.69, "Be_sv and Sb at 400 eV": 33.1, "Be_sv_GW and Sb_sv_GW at 900 eV": 70.72}, "error_in_%": {"Be and Sb at 400 eV": -27.7, "Be_sv and Sb at 400 eV": -49.8, "Be_sv_GW and Sb_sv_GW at 900 eV": 7.2}}, {"distance_Å": 1.0, "all_electrons_eV": 43.39, "VASP_eV": {"Be and Sb at 400 eV": 35.85, "Be_sv and Sb at 400 eV": 27.75, "Be_sv_GW and Sb_sv_GW at 900 eV": 45.69}, "error_in_%": {"Be and Sb at 400 eV": -17.4, "Be_sv and Sb at 400 eV": -36.0, "Be_sv_GW and Sb_sv_GW at 900 eV": 5.3}}, {"distance_Å": 1.1, "all_electrons_eV": 29.17, "VASP_eV": {"Be and Sb at 400 eV": 26.52, "Be_sv and Sb at 400 eV": 22.78, "Be_sv_GW and Sb_sv_GW at 900 eV": 29.99}, "error_in_%": {"Be and Sb at 400 eV": -9.1, "Be_sv and Sb at 400 eV": -21.9, "Be_sv_GW and Sb_sv_GW at 900 eV": 2.8}}, {"distance_Å": 1.2, "all_electrons_eV": 19.72, "VASP_eV": {"Be and Sb at 400 eV": 19.07, "Be_sv and Sb at 400 eV": 17.66, "Be_sv_GW and Sb_sv_GW at 900 eV": 20.0}, "error_in_%": {"Be and Sb at 400 eV": -3.3, "Be_sv and Sb at 400 eV": -10.4, "Be_sv_GW and Sb_sv_GW at 900 eV": 1.4}}, {"distance_Å": 1.3, "all_electrons_eV": 13.14, "VASP_eV": {"Be and Sb at 400 eV": 13.18, "Be_sv and Sb at 400 eV": 12.73, "Be_sv_GW and Sb_sv_GW at 900 eV": 13.26}, "error_in_%": {"Be and Sb at 400 eV": 0.3, "Be_sv and Sb at 400 eV": -3.1, "Be_sv_GW and Sb_sv_GW at 900 eV": 0.9}}, {"distance_Å": 1.4, "all_electrons_eV": 8.39, "VASP_eV": {"Be and Sb at 400 eV": 8.589, "Be_sv and Sb at 400 eV": 8.429, "Be_sv_GW and Sb_sv_GW at 900 eV": 8.439}, "error_in_%": {"Be and Sb at 400 eV": 2.4, "Be_sv and Sb at 400 eV": 0.5, "Be_sv_GW and Sb_sv_GW at 900 eV": 0.6}}, {"distance_Å": 1.5, "all_electrons_eV": 4.91, "VASP_eV": {"Be and Sb at 400 eV": 5.096, "Be_sv and Sb at 400 eV": 4.997, "Be_sv_GW and Sb_sv_GW at 900 eV": 4.932}, "error_in_%": {"Be and Sb at 400 eV": 3.8, "Be_sv and Sb at 400 eV": 1.8, "Be_sv_GW and Sb_sv_GW at 900 eV": 0.4}}, {"distance_Å": 1.6, "all_electrons_eV": 2.391, "VASP_eV": {"Be and Sb at 400 eV": 2.53, "Be_sv and Sb at 400 eV": 2.467, "Be_sv_GW and Sb_sv_GW at 900 eV": 2.402}}, {"distance_Å": 1.8, "all_electrons_eV": -0.574, "VASP_eV": {"Be and Sb at 400 eV": -0.5, "Be_sv and Sb at 400 eV": -0.515, "Be_sv_GW and Sb_sv_GW at 900 eV": -0.563}}]}, "run_times": ["a free atom's levels in PySCF, in r²SCAN and then Hartree–Fock, to choose its frozen core, 2 runs (1 atoms): 2 to 17 s each on 16 vCPUs (AMD EPYC).", "all-electron runs of a free atom in PySCF: a search of its configurations in r²SCAN, and then LDA, PBE0, ωB97M-V, Hartree–Fock, MP2 and CCSD(T), 2 runs (1 atoms): 8 to 54 s each on 16 vCPUs (AMD EPYC).", "all-electron runs of the pair at each distance in PySCF: a search of its configurations in r²SCAN, and then LDA, PBE0, ωB97M-V, Hartree–Fock, MP2 and CCSD(T) (2 atoms): 1,381 s on 32 vCPUs (AMD EPYC).", "a search of the pair's configurations, in all-electron Hartree–Fock in PySCF (2 atoms): 315 s on 16 vCPUs (AMD EPYC).", "all-electron r²SCAN single points without spin in PySCF, of the pair and its atoms (2 atoms): 61 s on 16 vCPUs (AMD EPYC)."]}